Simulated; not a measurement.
{"title": "InCl₃(g) → InCl₂* + Cl*, at the two atoms of one dimer (bare Si and bare Si) on otherwise H-covered Si(001)-2×1", "sort": "dissociative adsorption", "process": "epitaxy on Si from the vapour, or its doping, pretreatment or contamination", "equation": "InCl₃(g) → InCl₂* + Cl*", "surface": "H-covered Si(001)-2×1: rows of dimers, eight to a cell. Each dangling bond bears H, except at the reacting site. The site is the two atoms of one dimer (Si and Si), which are bare. What it costs to uncover a site isn't counted. In the equation, * marks a group on the surface.", "molecules": ["indium trichloride"], "series": [{"series": "dissociative adsorption, as the reaction changes (crystal: Si; face: (001)-2×1; cover of the other sites: H; at the two atoms of one dimer (bare Si and bare Si))", "what_changes": "the reaction", "here": "InCl₃(g) → InCl₂* + Cl*"}, {"series": "dissociative adsorption, as the crystal changes (reaction: InCl₃(g) → InCl₂* + Cl*; face: (001)-2×1; cover of the other sites: H; site: the two atoms of one dimer)", "what_changes": "the crystal", "here": "Si, at the two atoms of one dimer (bare Si and bare Si)"}, {"series": "dissociative adsorption, as the face changes (reaction: InCl₃(g) → InCl₂* + Cl*; crystal: Si; cover of the other sites: H)", "what_changes": "the face", "here": "(001)-2×1, at the two atoms of one dimer (bare Si and bare Si)"}, {"series": "dissociative adsorption, as the cover of the other sites changes (reaction: InCl₃(g) → InCl₂* + Cl*; crystal: Si; face: (001)-2×1; at the two atoms of one dimer (bare Si and bare Si))", "what_changes": "the cover of the other sites", "here": "H"}, {"series": "dissociative adsorption, as the site changes (reaction: InCl₃(g) → InCl₂* + Cl*; crystal: Si; face: (001)-2×1; cover of the other sites: H)", "what_changes": "the site", "here": "at the two atoms of one dimer (bare Si and bare Si)"}], "method": {"slab": "The slab has 7 atomic layers, and was built at the bulk's r²SCAN+rVV10 lattice constants. Its lowest two layers are held, as is the underside's ending of H. The top's reconstruction and cover were chosen, and weren't tested against others. For this record DFT relaxed all but the 64 held atoms of the slab's 158 (Si₁₁₂H₄₆), in a periodic cell of 15.37 by 15.37 Å at 90° (2.36 nm²) that is 27.5 Å high. Any DFT that went into making the slab beforehand, as for its lattice constants, was done in our DFT code, another plane-wave PAW code.", "dft": "Plane-wave PAW DFT in VASP 6.6.1, with a cutoff of 500 eV, the single k-point (0.25, 0.25), Gaussian smearing of 0.02 eV and a dipole correction. Each gas is one molecule in a box, at the same cutoff. The PAW datasets are VASP's Cl_h, H_GW, In_d and Si, whose projectors are applied in real space on slabs. Structures were converged on r²SCAN+rVV10's own forces, to 0.03 eV/Å unless a doubt says otherwise, by our optimiser, in which a learned potential only chooses the next point. Each energy is then a single point from a fresh start, with its total moment held at a whole number. Where a closed shell on a slab had orbitals that polarise easily, or a narrow gap, a start with opposed moments was tried too, and a triplet if that won, if the gap was narrow or, in r²SCAN+rVV10, if one atom had filled and empty levels close together. A molecule with a small gap was tried at other total moments. Other methods began from r²SCAN+rVV10's moments, and on a slab kept an open shell's total. The lowest state is given, and that search can miss a lower one. The values in HSE06-D3(BJ), rev-vdW-DF2 and RPBE are such single points on r²SCAN+rVV10's structures, and not those methods' own minima or saddles. RPBE has no dispersion term, so can put a state that dispersion binds, as it does a large adsorbed molecule, far too high. Short launches in RPBE start each run, seed its spins, and print the charges of r²SCAN+rVV10's orbitals, which they then hold still. Their energies and forces, of which VASP can warn, aren't used.", "search": "Paths were searched with the potential PET-MAD (PET-MAD-S 1.6, learned from r²SCAN without spin), with D3(BJ) added. From 2 choices of reacting atoms it relaxed 112 poses with the bonds half made, tried to climb from 16 of them to saddles, and drove the bonds from 26 other starts, and found 9 paths, repeats included. One of the lowest paths was then tried in DFT. A lower path, or another reaction altogether, may exist. Any barrier between the gas and the path's start wasn't searched for in DFT.", "clusters": "A value “on a cluster” is the slab's in HSE06-D3(BJ), plus the named method's less HSE06-D3(BJ)'s on H12Cl3InSi9, which is cut from each structure around the reacting atoms, with H on its 12 cut bonds. A gas is its own cluster. Those runs are PySCF's, all-electron and scalar-relativistic (X2C), with density fitting and no counterpoise correction. The functionals are in x2c-TZVPPall with added diffuse functions, and the VV10 and rVV10 terms are evaluated on densities that were converged without them. Whatever the cluster leaves out, such as most of a molecule's binding by dispersion, stays the hybrid's. As a test of the cut, the change from r²SCAN+rVV10 to HSE06-D3(BJ) in the reaction energy differs by 0.06 eV between cluster and slab, or 2% of that value. In six other cases, ωB97M-V's values on a cluster lay a mean 0.07 eV (6%) from its values on the whole slab in our DFT code, mostly binding more, and 0.19 eV (25%) for one adsorption.", "zero_point_terms": "They are harmonic, from the vibrations of 10 atoms at and around the reacting bonds, with all the others held. Each is for r²SCAN+rVV10's own states, and needn't suit a method whose value is between others. DFT's are from central differences of 0.03 Å, which soften the turning of an X–H, so that a free H₂'s or HF's reads up to about 200i cm⁻¹. "}, "known_errors": ["This sort of step missed our check against measurements. Against 3 measured activation energies of hydrides' and HCl's sticking on Si(001) and Ge(001), with zero-point terms added and the lowest of our mechanisms for each, r²SCAN+rVV10 was off by 0.33 eV on average (98% of their mean size), and too low in each. On the same structures the error was 0.26 eV (77%) in HSE06-D3(BJ), 0.21 eV (62%) in rev-vdW-DF2, 0.19 eV (57%) in RPBE. An apparent activation energy of sticking is only a rough measure of the saddle's energy from the gas. These checks, and any counts of repeated searches, are from calculations in our DFT code, another code. On our DFT code's structures for 81 cases, VASP's barriers and energies differed from that code's by a mean 0.016 eV in r²SCAN+rVV10 (1.4% of their mean size), by 0.009 eV or less in HSE06-D3(BJ) and RPBE (under 1%), and by 0.031 eV in rev-vdW-DF2 (3%). In the 38 quickest of 64 cases that were repeated whole, r²SCAN+rVV10's values differed by a median 0.013 eV (1%). But three of those searches ended with another path or site, and had values up to fourfold, or 1.5 eV, apart.", "In 94 random steps of this kind, a second search with two to four times the tries found a path more than 0.1 eV lower, or one with no barrier, in 6, where barriers averaged 1.0 eV. Six slower ones hadn't ended, and neither search can find a mechanism that wasn't among its routes.", "In our DFT code, a finer k-mesh moved barriers and reaction energies by under 0.01 eV on average (under 1%), and by 0.17 eV at most.", "Energies are electronic ones, extrapolated to no smearing, with no zero-point, thermal or entropy terms and no spin–orbit coupling. They hold for this slab and coverage, and the slab's size wasn't varied for this case."], "doubts": ["Some of these results are doubtful; see the notes after them."], "reacting_bonds": {"site_and_mechanism": "InCl₂ goes to a surface Si atom and Cl to the other", "bonds_to_form": ["In159–Si12", "Cl160–Si11"], "bonds_to_break": ["In159–Cl160"]}, "outcome": "No barrier was found along this path. DFT followed it downhill to the reacted state. It starts 0.30 eV below the reactants apart, with the gas's nearest atom 4.0 Å from one of the surface's. That took a rough scan of the bonds' lengths out of a shallow minimum, which rose by no more than 0.04 eV.", "values": [{"quantity": "barrier from the path's start to its end", "definition": "No saddle was found, in r²SCAN+rVV10. The other methods didn't test that.", "eV": {"r²SCAN+rVV10": 0.0}}, {"quantity": "reaction energy", "definition": "The energy of the path's end less that of the reactants apart. It's negative where the step releases energy. The product is the minimum in which this path ends, and may not be the lowest.", "eV": {"r²SCAN+rVV10": -3.11, "HSE06-D3(BJ)": -3.26, "rev-vdW-DF2": -2.93, "RPBE": -2.21, "ωB97M-V on a cluster": -3.22}, "agreement": "The slab's 3 methods with dispersion agree on the sign, and span 0.33 eV, or 11% of r²SCAN+rVV10's value. RPBE, without dispersion, has the same sign as r²SCAN+rVV10.", "zero_point_term_to_add_eV": {"r²SCAN+rVV10": 0.04}}], "notes": ["HSE06-D3(BJ)'s exact exchange is on VASP's coarser grid (PRECFOCK = Fast). "], "states": {"about": "All of these are r²SCAN+rVV10's, unless a key names another method. An atom's number is its place in the cell, and a bonded neighbour is any atom within about 1.3 times the sum of the covalent radii, which at a saddle can be a mere contact. Energies count from the surface before the step, with any arriving gas far away. A slab's gap and edges are those of the whole thin slab at its k-points, surface states and underside included, so they aren't the material's own. Those points omit Γ, so they can overstate even the slab's gap, and serve only to compare states. Where a molecule has no bound empty level, its LUMO is a state of its box. The dipole is the whole cell's, and is positive where its positive end is on top. Bader's charges are left out where their basins were doubtful, and on a slab with covalent bonds between like atoms, where their signs can mislead. Hirshfeld's are on another scale, and are usually several times smaller. ", "in_order": [{"state": "the surface before the step", "is": "a minimum", "bonded_neighbours_Å": {"Si11": "Si12 2.30, Si23 2.38, Si27 2.38", "Si12": "Si11 2.30, Si28 2.33, Si24 2.33"}, "hirshfeld_charges_e": {"Si11": -0.09, "Si12": 0.09}, "gap_eV": {"r²SCAN+rVV10": 1.17, "HSE06-D3(BJ)": 1.56}, "band_edges_from_the_vacuum_eV": {"r²SCAN+rVV10": {"highest_filled": -5.15, "lowest_empty": -3.98}, "HSE06-D3(BJ)": {"highest_filled": -5.34, "lowest_empty": -3.78}}, "dipole_e_Å": 0.15}, {"state": "the arriving gas", "is": "a molecule of InCl₃", "lengths_Å": {"In159–Cl160": 2.3}, "bonded_neighbours_Å": {"In159": "Cl160 2.30, Cl162 2.30, Cl161 2.30", "Cl160": "In159 2.30"}, "hirshfeld_charges_e": {"In159": 0.61, "Cl160": -0.2}, "homo_lumo_gap_eV": {"r²SCAN+rVV10": 4.8, "HSE06-D3(BJ)": 5.73}}, {"state": "the path's start", "is": "no minimum, but the point from which DFT's free relaxation began, as the potential's search placed it", "energy_eV": -0.3, "lengths_Å": {"In159–Si12": 4.38, "Cl160–Si11": 4.82, "In159–Cl160": 2.31}}, {"state": "the path's end", "is": "a minimum", "energy_eV": -3.11, "lengths_Å": {"In159–Si12": 2.55, "Cl160–Si11": 2.12, "In159–Cl160": 3.11}, "bonded_neighbours_Å": {"Si11": "Cl160 2.12, Si23 2.35, Si27 2.35, Si12 2.40", "Si12": "Si24 2.35, Si28 2.35, Si11 2.40, In159 2.55", "In159": "Cl161 2.34, Cl162 2.34, Si12 2.55", "Cl160": "Si11 2.12"}, "hirshfeld_charges_e": {"Si11": 0.09, "Si12": -0.04, "In159": 0.41, "Cl160": -0.07}, "gap_eV": {"r²SCAN+rVV10": 1.97, "HSE06-D3(BJ)": 2.4}, "dipole_e_Å": -0.61}]}, "structures": {"about": "Positions in Å of the reacting groups and the atoms that hold them, with the vacuum along +z. The slab is periodic in its plane, so two bonded atoms may be printed a cell apart. The minima and saddles are r²SCAN+rVV10's.", "the path's start": "Si11 8.74 7.69 14.57; Si12 10.96 7.70 15.28; Si23 7.78 5.72 13.77; Si24 11.42 5.83 13.84; Si27 7.78 9.66 13.77; Si28 11.41 9.55 13.83; In159 10.73 8.06 19.64; Cl160 8.58 8.84 19.25; Cl161 12.35 9.56 20.31; Cl162 11.07 5.81 20.05", "the path's end": "Si11 8.44 7.69 14.88; Si12 10.83 7.69 14.91; Si23 7.79 5.74 13.75; Si24 11.44 5.74 13.75; Si27 7.79 9.64 13.75; Si28 11.44 9.64 13.75; In159 10.95 7.69 17.47; Cl160 7.89 7.69 16.93; Cl161 11.06 9.62 18.79; Cl162 11.06 5.75 18.78"}, "notes_on_the_results": {"doubts": ["Off the path, the search met a minimum at -3.11 eV in r²SCAN+rVV10, in which bonds have already changed (Si11–Cl162 formed, and In159–Cl162 parted). So there may be an easier way, and no value counts from it."]}, "run_times": ["relaxations with the learned potential PET-MAD and D3(BJ) (158 atoms): 69 s on 8 vCPUs (AMD EPYC).", "search for the step's paths with the learned potential PET-MAD and D3(BJ) (162 atoms): 5,804 s on 16 vCPUs (AMD EPYC).", "single points of a molecule or a capped cluster in HSE06-D3(BJ), ωB97M-V, r²SCAN+rVV10, in a triple-zeta basis, in PySCF, 2 runs (4 to 21 atoms): 46 to 269 s each on 8 vCPUs (AMD EPYC).", "single points of a molecule or a capped cluster in HSE06-D3(BJ), ωB97M-V, r²SCAN+rVV10, in a triple-zeta basis, in PySCF, 2 runs (25 atoms): 306 to 439 s each on 16 vCPUs (AMD EPYC)."]}